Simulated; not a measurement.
{"formula": "H3PO4", "space_group": "P2_1/c", "property": "relaxed structure and ground state", "method": {"name": "vdW-DF3-opt2", "program": "VASP 6.6.1", "in_general": "The crystal is relaxed with density functional theory in VASP, a plane-wave PAW code, using vdW-DF3-opt2, a nonlocal van der Waals functional, with spin. DFT starts from a learned potential's guess (PET-MAD or PET-OMat) where that lies near the starting structure, and from the starting structure too where the guess goes far. A few collinear magnetic orders are tried wherever a moment survives, and the relaxation keeps the starting symmetry unless such an order lowers it. All this is at 0 K, for perfectly ordered crystals, without zero-point energy, spin–orbit coupling or a Hubbard U. VASP gives the energies, forces and stresses, and our own optimiser moves the atoms and the cell, with the stress corrected for the finite cutoff."}, "structure": {"cell": {"a": 5.753, "b": 4.764, "c": 11.421, "beta": 95.19}, "sites": [["H", "4e", 0.0206, 0.1432, 0.3229], ["H", "4e", 0.223, 0.0687, 0.9547], ["H", "4e", 0.3618, 0.0097, 0.6719], ["P", "4e", 0.2916, 0.6848, 0.861], ["O", "4e", 0.1778, 0.1119, 0.3733], ["O", "4e", 0.2142, 0.6829, 0.243], ["O", "4e", 0.2213, 0.6379, 0.468], ["O", "4e", 0.4392, 0.1482, 0.6184]], "relaxed_in": "vdW-DF3-opt2", "starting_structure": "a calculated one from the Materials Project", "before_relaxation": {"space_group": "P2_1/c", "cell": {"a": 5.748, "b": 4.732, "c": 11.495, "beta": 95.8}, "sites": [["H", "4e", 0.0158, 0.1349, 0.3232], ["H", "4e", 0.2243, 0.0757, 0.9522], ["H", "4e", 0.3652, 0.0075, 0.6711], ["P", "4e", 0.2914, 0.6886, 0.8609], ["O", "4e", 0.1715, 0.1027, 0.3732], ["O", "4e", 0.2171, 0.6781, 0.2443], ["O", "4e", 0.2274, 0.6299, 0.4655], ["O", "4e", 0.4427, 0.1413, 0.618]]}}, "values": {"volume_Å3_per_atom": 9.74, "density_g_per_cm3": 2.09, "formation_energy_eV_per_atom": -1.585, "band_gap_eV": 5.82, "least_direct_gap_eV": 5.82, "magnetic_order": "none"}, "notes_on_the_results": {"notes": ["Relaxed H₃PO₄: space group P2_1/c, 32 atoms in the primitive cell, 9.74 Å³ per atom, 2.09 g/cm³", "Neighbours: H1 has 1 O at 1.04 Å, and faces 1 O at 1.50 Å (O–H···O 176°). H2 has 1 O at 1.00 Å, and faces 1 O at 1.79 Å (O–H···O 156°). H3 has 1 O at 1.03 Å, and faces 1 O at 1.53 Å (O–H···O 172°). P has 4 O (1 at 1.52, 1 at 1.56 and 2 at 1.57 Å). O1, O3 and O4 have 1 H at 1.00 to 1.04 Å and 1 P at 1.56 to 1.57 Å. O2 has 2 H at 1.50 and 1.53 Å on other atoms and 1 P at 1.52 Å.", "The strongest bonds, judged by their lengths, form separate H₃PO₄ groups, and the shortest contact between those is H–O at 1.50 Å. Between atoms other than H it is O–O at 2.53 Å.", "Formation energy: −1.585 eV per atom, from H₂ molecules, black P (space group Cmce; measured enthalpies usually start from red P or else from white P, which lies higher) and O₂ molecules.", "Magnetism: no moments survive from a start with parallel spins.", "Band gap (vdW-DF3-opt2): 5.82 eV, direct, at Γ."]}, "run_times": {"this_calculation": ["The learned potential PET-MAD, first guess at the structure, which DFT may not use (32 atoms): 15 s on 4 vCPUs (Intel Xeon).", "VASP, vdW-DF3-opt2 single point (32 atoms, 18 k-points, spin-polarised, light settings): 86 s on 32 vCPUs (AMD EPYC).", "The learned potential PET-OMat, finite-difference Hessian to precondition DFT's relaxation, 2 runs (32 atoms): 10 to 11 s each on 4 vCPUs (Intel Xeon).", "VASP, vdW-DF3-opt2 relaxation, 2 runs (32 atoms): 4.8 min (18 k-points, 5 steps) and 6.6 min (64 k-points, 3 steps) on 32 vCPUs (AMD EPYC).", "VASP, vdW-DF3-opt2 single point with band energies (32 atoms, 32 k-points, bands at 97 k-points): 3.4 min on 32 vCPUs (AMD EPYC).", "Together these used 8.7 vCPU-hours."]}}